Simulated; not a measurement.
{"formula": "LaYIrO6", "space_group": "P-31c", "property": "relaxed structure and formation energy", "method": {"name": "r²SCAN", "program": "dft", "known_error": "On oxides and halides in our tests, it missed measured formation enthalpies by 0.07 eV per atom and volumes by 1% on average. Its competing phases and elements may have used any of our builds. Put on one zero, their energies agreed within 0.13 meV per atom in nine of ten, but about one magnetic run in fifty ended in another state."}, "notes": ["A learned potential took the relaxation's first steps, and DFT finished it. No distortion of lower symmetry was looked for, except any that an order of spins or orbitals brings, so the crystal may be unstable against one.", "The values with spin–orbit coupling rest on a further run, with no atom moved and the spins started along c. All the others leave it out.", "The hull is built from a list of measured and predicted phases of these elements, in the same method. Most of those were relaxed by a learned potential and then loosely by DFT, which in a few left the potential's cell as it was.", "In our tests the cohesive energies of 22 transition metals missed by 0.4 eV per atom on average, and a compound carries its elements' errors in proportion.", "The formation energy is relative to double hcp La, hcp Y (ferromagnetic in r²SCAN, unlike the real metal; the moments lower that metal by about 40 meV per Y atom), fcc Ir and O₂ molecules.", "Our list of phases has no other structure of this formula, so none was compared.", "Its gap is called direct or indirect in the zone of the magnetic cell, which is twice as large as the crystal's primitive cell and folds its bands.", "With spin–orbit coupling a gap in r²SCAN is usually too narrow, so it needn't be nearer the real one than the gap without.", "The magnetic orders were compared without spin–orbit coupling, which is strong on Ir, and can change which is lowest.", "r²SCAN can choose the wrong magnetic order, or give one to a crystal that really has none."], "caution": "Some of these results are doubtful; see the notes after them.", "structure": {"cell": {"a": 5.516, "c": 10.064}, "sites": [["La", "2b", 0, 0, 0], ["Y", "2c", "1/3", "2/3", 0.25], ["Ir", "2d", "2/3", "1/3", 0.25], ["O", "12i", 0.0428, 0.3803, 0.6409]], "relaxed_in": "r²SCAN", "before_relaxation": {"source": "a calculated one from the Alexandria database", "space_group": "P-31c", "cell": {"a": 5.556, "c": 10.155}, "sites": [["La", "2b", 0, 0, 0], ["Y", "2c", "1/3", "2/3", 0.25], ["Ir", "2d", "2/3", "1/3", 0.25], ["O", "12i", 0.0416, 0.3774, 0.6402]]}}, "values": {"formation_energy_eV_per_atom": -2.427, "energy_above_hull_meV_per_atom": 64, "cohesive_energy_eV_per_atom": 6.01, "band_gap_eV": 0.66, "gap_is_direct": false, "least_direct_gap_eV": 0.73, "density_g_per_cm3": 6.46, "volume_Å3_per_atom": 14.73, "magnetic_order": "antiferromagnetic", "kind_of_order_is_decided_in_this_method": true, "net_moment_μB_per_formula_unit": 0.0, "formation_energy_with_spin_orbit_eV_per_atom": -2.437, "band_gap_with_spin_orbit_eV": 0.54, "dimensions_of_bonding": 3, "is_polar": false, "nearest_neighbours_Å": {"Ir–O": 1.93, "Y–O": 2.24, "La–O": 2.44}, "neighbours": {"La": "6 O at 2.44 Å [LaO₆ octahedron]", "Y": "6 O at 2.24 Å [YO₆ octahedron, angles 74 to 98°]", "Ir": "6 O at 1.93 Å [IrO₆ octahedron]", "O": "1 Ir at 1.93 Å, 1 Y at 2.24 Å and 1 La at 2.44 Å"}, "shortest_distances_of_other_pairs_Å": {"Y–Ir": 3.18}, "lowest_mixture_of_other_formulas": [{"formula": "La2IrO6", "space_group": "P2_1/c", "share_of_atoms": 0.5, "formation_energy_eV_per_atom": -2.475, "structure_is_from": "Alexandria"}, {"formula": "Y3IrO7", "space_group": "Cmcm", "share_of_atoms": 0.407, "formation_energy_eV_per_atom": -2.945, "structure_is_from": "Alexandria"}, {"formula": "IrO2", "space_group": "P4_2/mnm", "share_of_atoms": 0.056, "formation_energy_eV_per_atom": -0.949, "structure_is_from": "the Materials Project"}, {"formula": "O2", "space_group": "C2/m", "share_of_atoms": 0.037, "formation_energy_eV_per_atom": -0.028, "structure_is_from": "the Materials Project"}], "energy_above_that_mixture_meV_per_atom": 64}, "notes_on_the_results": {"notes": ["Through its 6 O, La shares corners with 6 Y and 6 Ir. Through its 6 O, Y shares edges with 3 Ir, and corners with 6 La. Through its 6 O, Ir shares edges with 3 Y, and corners with 6 La.", "Its band edges weren't searched for again with spin–orbit coupling, so its gap with that may be too wide.", "Without a U, the gap in r²SCAN of a compound with moments on an open d shell can be several times too narrow."]}, "run_times": {"relaxation_and_ground_state": ["The learned potential PET-MAD, first guess at the structure, which DFT may not use (18 atoms): 20 s on 4 vCPUs (AMD EPYC).", "r²SCAN single point, 6 runs (18 atoms): from 9 s (75 k-points, light settings) to 18 s (75 k-points, spin-polarised, light settings) on 4 vCPUs (AMD EPYC), summing to 87 s.", "r²SCAN single point, 7 runs (spin-polarised): from 11 s (36 atoms, 48 k-points, light settings) to 36 s (36 atoms, 96 k-points) on 16 vCPUs (AMD EPYC), summing to 2.4 min.", "r²SCAN relaxation (18 atoms, 75 k-points, spin-polarised, 6 steps): 11 s on 16 vCPUs (AMD EPYC).", "r²SCAN single point with band energies, 4 runs (36 atoms, spin-polarised): from 23 s (24 k-points, bands at 12 k-points) to 91 s (96 k-points, bands at 93 k-points) on 16 vCPUs (AMD EPYC), summing to 3.4 min.", "r²SCAN+SOC single point with band energies (36 atoms, 24 k-points, bands at 12 k-points): 4.9 min on 16 vCPUs (AMD EPYC).", "Together these used 3.0 vCPU-hours."]}}